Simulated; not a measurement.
{"formula": "Y5Sc4In4", "space_group": "I4/m", "property": "Bader charges", "method": {"name": "r²SCAN, with Bader's analysis of the density", "program": "our DFT code", "known_error": "In our tests on over 100 crystals, our DFT code's and VASP's mean charges of an element differed by 0.01 e in the median, and by about 0.3 e at most, in perchlorates, where our DFT code's match a calculation with all the electrons."}, "notes": ["Sites are numbered by element in the order of the structure's list, and are given only where an element's atoms differ by 0.05 e or more.", "A Bader charge is not an oxidation state: in a salt it's usually smaller, and in an alloy it also counts how the atoms share the space.", "Our own script averages the atoms' charges, and gives any maximum of the density on a bond between two like atoms of a non-metal or metalloid to those atoms.", "Electrons between the atoms, as in an electride, count as an atom's unless the density has a maximum there."], "values": {"mean_charges_e": {"Y": 1.3, "Sc": 1.07, "In": -2.53}, "charges_of_unlike_sites_e": {"Y1": 0.8, "Y2": 1.43}, "mean_basin_volumes_Å3": {"Y": 21.5, "Sc": 16.2, "In": 45.0}, "electrons_outside_the_atoms_per_formula_unit": 0.67}, "structure": {"cell": {"a": 12.253, "c": 4.751}, "sites": [["Y", "2a", 0, 0, 0], ["Y", "8h", 0.3061, 0.3848, 0], ["Sc", "8h", 0.0996, 0.5796, 0], ["In", "8h", 0.0762, 0.2479, 0]], "relaxed_in": "r²SCAN", "starting_structure": "a calculated one from the Alexandria database"}, "ground_state": {"method": "r²SCAN", "program": "our DFT code", "energy_above_hull_meV_per_atom": 38, "magnetic_order": "none"}, "notes_on_the_results": {"notes": ["The density has maxima away from the nuclei, whose 0.67 electrons per formula unit belong to no atom."]}, "run_times": {"this_property": ["Our DFT code, r²SCAN single point with Bader charges (13 atoms, 324 k-points): 17 s on 16 vCPUs (AMD EPYC)."]}}